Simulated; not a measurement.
{"material": "amorphous SiO₂/largely crystalline HfO₂ with an oxide layer of 75% V and 25% Mg", "family": "dipole layers between amorphous silica and largely crystalline hafnia", "design": {"dopant": "Mg", "codopant": "V", "share": 75}, "added_cations_1e14_per_cm2": {"Mg": 1.81, "V": 5.44}, "method": "Learned potentials made this structure. NEP89 quenched the two films, and PET-MAD relaxed them, and then, with every mass set to 25 u, melted the middle of the stack at 5000 K, held it at 3200 K for 4.5 ps, cooled it to 1400 K in 9 ps and then to 100 K, and relaxed it. r²SCAN at 500 eV (PAW, Γ point, dipole correction) then relaxed it for up to 12 steps, towards 0.12 eV/Å. Atoms tagged 0 stayed where the potentials put them, and those tagged 2 moved as one body. The undoped stacks' and crystalline oxides' values were calculated beforehand in the DFT code, with the same PAW files. A threshold shift is the vacuum step of a blank, which is the same stack with a layer of HfO₂, less this stack's.", "check_against_measurements": "This method missed its check: for six elements, differences between mean shifts were 0.32 V off, where 0.25 was allowed and predicting no change gives 0.44. That supports a large change's direction, and not its size. The other quantities are unchecked. No measured shift was compared for V.", "limits": "There is no silicon channel, gate metal or fixed charge, and the layer was put at the interface by hand. The potentials have no explicit long-range electrostatics. PET-MAD's energies favour large dipoles more than r²SCAN's do, so it probably exaggerates differences between layers. The slab's free faces can set its gap. The melt's height is fixed by an assumed volume for each oxide, which the added thickness mostly repeats.", "note": "This is one small glass. Its step scatters from glass to glass by 0.6 to 1.2 V, depending on the layer, so only the mean of many is a prediction. A state's shares are as the DFT code divides it among the atoms, and another division would give other shares.", "zero_of_the_shifts": "The blank only adds HfO₂ to HfO₂, which should shift nothing, yet its vacuum step lies 0.26 ± 0.05 V from that of the stack with no layer, for an unknown cause. So the zero of these shifts is unsure by about that much, and those from the blank were mostly more negative than the measured ones. This layer's mean shift is negative from the blank and positive from the stack with no layer, so the calculation doesn't show which way it moves a threshold.", "threshold_shift_of_all_cells_V": {"mean": -0.154, "standard_error": 0.07, "cells": 122, "mean_from_the_stack_with_no_layer": 0.121}, "r2SCAN": {"vacuum_step_hafnia_less_silica_eV": -0.707, "slab_gap_eV": 2.081, "highest_filled_state_shares": {"O": 0.95, "Si": 0.0, "Hf": 0.05, "V": 0.0, "Mg": 0.0}, "lowest_empty_state_shares": {"O": 0.26, "Si": 0.02, "Hf": 0.0, "V": 0.71, "Mg": 0.0}, "threshold_shift_V": -1.189, "largest_force_left_eV_per_angstrom": 0.117, "dopants": {"Mg": {"effective_coordination_number": 5.18, "oxygen_bond_angstrom": 2.069, "share_of_its_oxygens_on_Si": 0.09, "share_of_its_oxygens_on_Hf": 0.73}, "V": {"effective_coordination_number": 3.92, "oxygen_bond_angstrom": 1.728, "share_of_its_oxygens_on_Si": 0.32, "share_of_its_oxygens_on_Hf": 0.4}}, "Si_O_Si_bridges": 42, "oxygens_on_one_Si": 12, "O_O_bonds": 0}, "structure_from_the_learned_potentials": {"cell_angstrom": [10.5, 10.5, 30.0], "elements": "O O O O Si Si O Si Si Si Si O O Si O O O O Si O O O Si O O O Si Si O Si Si Si Si O O O O Si O O O Si O Si O O O O Si O O O O O O Si Si O Si O O O O O Si O O O O Si O O Hf O O O O O O O O O O O O O O Hf O Hf O Hf O O Hf O O O O O Hf Hf O Hf O O O O O Hf O Hf Hf Hf O Hf O Hf O Hf O O O O O O Hf Hf Hf O Hf O O O Hf Hf Hf O O O O Hf Hf O V V Mg O Mg V O O O O O O O V V O O V O O O O O O O", "tags": "1110011010111111010010010010010001010111011110111000001101001110101001011121111211222112221122121211212122222221122212121212111222121121211211121111111111111111111111111", "positions_angstrom": [[1.704, 2.927, 10.197], [3.624, 7.241, 15.658], [1.497, 5.748, 18.293], [1.158, 9.436, 7.498], [10.282, 9.322, 8.304], [7.256, 4.569, 11.623], [2.134, 1.428, 12.451], [3.871, 9.848, 6.812], [8.77, 6.023, 13.936], [7.702, 5.45, 6.763], [3.691, 0.25, 9.651], [4.522, 7.111, 11.14], [1.42, 5.073, 11.5], [0.787, 8.674, 11.195], [2.338, 8.389, 10.918], [8.643, 9.281, 15.467], [6.388, 6.367, 6.564], [5.562, 3.614, 14.972], [8.786, 3.986, 9.156], [4.925, 8.612, 6.642], [10.253, 4.571, 9.464], [4.45, 1.598, 9.133], [5.206, 7.167, 7.325], [10.336, 1.421, 11.268], [5.641, 7.363, 8.89], [8.546, 9.056, 5.724], [3.286, 6.084, 14.633], [4.771, 2.083, 7.62], [7.656, 3.997, 6.029], [1.249, 4.448, 10.028], [1.164, 9.407, 5.886], [3.706, 4.853, 8.22], [9.131, 0.048, 6.127], [4.785, 4.966, 9.451], [3.899, 6.18, 7.284], [8.115, 3.661, 10.59], [9.299, 10.493, 7.756], [7.956, 9.039, 14.018], [3.962, 8.76, 13.051], [3.046, 4.737, 15.503], [9.624, 7.906, 7.843], [1.447, 1.601, 11.014], [2.142, 6.521, 13.566], [4.843, 9.77, 13.964], [4.482, 9.867, 10.757], [0.422, 7.996, 5.478], [2.156, 0.496, 10.107], [6.796, 5.913, 10.86], [5.443, 6.317, 10.093], [3.931, 3.467, 7.388], [6.352, 2.299, 7.488], [4.395, 0.877, 6.577], [0.125, 0.099, 5.42], [2.744, 9.601, 5.627], [4.61, 5.776, 13.652], [3.294, 1.665, 13.538], [9.46, 7.758, 6.208], [0.661, 9.674, 12.494], [7.792, 2.586, 6.834], [8.871, 6.288, 5.987], [6.002, 3.681, 12.113], [6.373, 9.254, 13.949], [0.182, 7.291, 11.747], [8.246, 1.367, 5.845], [3.851, 8.529, 11.466], [8.867, 2.793, 8.045], [8.526, 10.166, 12.953], [2.251, 5.004, 8.919], [7.91, 5.144, 8.369], [0.917, 6.122, 12.612], [3.472, 9.816, 8.4], [10.482, 9.242, 9.912], [6.836, 9.36, 18.886], [8.804, 5.111, 18.414], [1.406, 9.49, 24.577], [5.247, 2.249, 17.178], [3.653, 3.958, 18.88], [3.545, 0.886, 19.012], [5.372, 9.899, 17.613], [6.649, 5.992, 24.58], [2.924, 6.137, 20.862], [4.311, 9.819, 15.459], [1.721, 7.74, 22.76], [9.464, 9.495, 24.527], [9.46, 5.999, 24.534], [2.424, 2.414, 17.237], [6.629, 0.973, 19.204], [5.501, 0.742, 24.148], [4.251, 4.249, 22.567], [8.093, 5.995, 23.058], [10.393, 1.402, 14.043], [6.772, 5.949, 18.852], [4.251, 0.742, 22.562], [6.977, 4.244, 22.764], [4.046, 8.369, 17.178], [6.976, 0.743, 22.764], [7.58, 1.043, 16.594], [4.207, 6.002, 24.525], [5.527, 5.9, 20.451], [10.353, 0.856, 16.566], [5.505, 4.244, 24.152], [4.761, 0.7, 20.582], [6.975, 7.744, 22.766], [4.75, 3.976, 20.571], [1.724, 0.742, 22.76], [9.503, 0.744, 22.574], [9.463, 2.493, 24.529], [6.65, 9.494, 24.58], [1.722, 4.246, 22.754], [2.839, 9.491, 23.044], [4.208, 9.495, 24.517], [9.367, 0.839, 20.156], [4.385, 7.718, 20.458], [0.258, 0.742, 24.155], [9.502, 4.246, 22.575], [5.501, 7.743, 24.152], [6.57, 3.753, 19.103], [0.259, 4.242, 24.156], [8.531, 9.536, 20.838], [0.256, 7.741, 24.158], [0.19, 5.994, 20.59], [1.405, 5.988, 24.578], [0.612, 8.201, 19.567], [1.406, 2.496, 24.571], [0.778, 0.776, 19.699], [0.525, 3.491, 19.735], [4.307, 4.038, 16.941], [2.842, 5.993, 23.047], [8.091, 9.494, 23.056], [4.208, 2.494, 24.516], [9.399, 4.278, 20.354], [6.65, 2.493, 24.576], [10.322, 3.772, 16.29], [3.191, 9.472, 20.93], [8.093, 2.493, 23.054], [9.37, 7.648, 20.424], [2.84, 2.495, 23.042], [7.643, 3.511, 16.64], [5.681, 2.375, 21.081], [9.504, 7.74, 22.574], [8.186, 5.956, 20.882], [2.082, 2.447, 19.232], [3.786, 0.819, 16.871], [4.25, 7.742, 22.564], [7.099, 2.34, 18.159], [1.602, 6.598, 19.619], [1.021, 2.246, 15.784], [5.754, 9.372, 20.576], [1.984, 9.691, 19.289], [8.933, 4.541, 16.715], [8.598, 2.517, 21.008], [3.122, 2.54, 20.971], [8.369, 7.547, 13.556], [8.543, 5.819, 15.525], [8.822, 10.075, 18.386], [4.633, 0.769, 13.327], [3.595, 3.228, 13.17], [5.028, 4.102, 13.523], [10.05, 0.495, 12.76], [7.92, 5.0, 13.022], [2.75, 1.487, 15.024], [8.919, 0.075, 16.694], [8.744, 2.246, 18.609], [3.054, 7.753, 18.918], [5.601, 5.449, 17.314], [2.597, 9.719, 17.355], [10.288, 5.586, 13.614], [5.544, 7.68, 18.626], [8.017, 7.635, 18.896]]}, "structure_after_r2SCAN": {"cell_angstrom": [10.5, 10.5, 30.0], "elements": "O O O O Si Si O Si Si Si Si O O Si O O O O Si O O O Si O O O Si Si O Si Si Si Si O O O O Si O O O Si O Si O O O O Si O O O O O O Si Si O Si O O O O O Si O O O O Si O O Hf O O O O O O O O O O O O O O Hf O Hf O Hf O O Hf O O O O O Hf Hf O Hf O O O O O Hf O Hf Hf Hf O Hf O Hf O Hf O O O O O O Hf Hf Hf O Hf O O O Hf Hf Hf O O O O Hf Hf O V V Mg O Mg V O O O O O O O V V O O V O O O O O O O", "tags": "1110011010111111010010010010010001010111011110111000001101001110101001011121111211222112221122121211212122222221122212121212111222121121211211121111111111111111111111111", "positions_angstrom": [[1.678, 2.956, 10.273], [3.41, 7.283, 15.72], [1.107, 5.832, 18.382], [1.158, 9.436, 7.498], [10.282, 9.322, 8.304], [7.208, 4.591, 11.64], [2.035, 1.386, 12.488], [3.871, 9.848, 6.812], [8.652, 6.092, 13.991], [7.702, 5.45, 6.763], [3.66, 0.266, 9.653], [4.476, 7.155, 11.144], [1.309, 5.112, 11.52], [0.71, 8.686, 11.226], [2.267, 8.413, 10.98], [8.443, 9.368, 15.568], [6.388, 6.367, 6.564], [5.38, 3.581, 14.986], [8.786, 3.986, 9.156], [4.925, 8.612, 6.642], [10.255, 4.56, 9.44], [4.45, 1.598, 9.133], [5.206, 7.167, 7.325], [10.278, 1.403, 11.272], [5.641, 7.363, 8.89], [8.546, 9.056, 5.724], [3.135, 6.124, 14.678], [4.771, 2.083, 7.62], [7.656, 3.997, 6.029], [1.238, 4.471, 10.045], [1.164, 9.407, 5.886], [3.706, 4.853, 8.22], [9.131, 0.048, 6.127], [4.766, 4.987, 9.462], [3.899, 6.18, 7.284], [8.084, 3.7, 10.592], [9.299, 10.493, 7.756], [7.808, 9.11, 14.103], [3.882, 8.801, 13.092], [2.825, 4.78, 15.527], [9.624, 7.906, 7.843], [1.396, 1.604, 11.036], [2.061, 6.579, 13.546], [4.683, 9.828, 14.061], [4.418, 9.89, 10.786], [0.422, 7.996, 5.478], [2.123, 0.532, 10.094], [6.751, 5.942, 10.882], [5.405, 6.347, 10.11], [3.931, 3.467, 7.388], [6.352, 2.299, 7.488], [4.395, 0.877, 6.577], [0.125, 0.099, 5.42], [2.744, 9.601, 5.627], [4.497, 5.802, 13.759], [3.149, 1.73, 13.598], [9.46, 7.758, 6.208], [0.542, 9.676, 12.532], [7.792, 2.586, 6.834], [8.871, 6.288, 5.987], [5.948, 3.728, 12.164], [6.226, 9.348, 14.065], [0.071, 7.308, 11.741], [8.246, 1.367, 5.845], [3.787, 8.56, 11.509], [8.867, 2.793, 8.045], [8.419, 10.212, 13.022], [2.251, 5.004, 8.919], [7.91, 5.144, 8.369], [0.807, 6.164, 12.637], [3.472, 9.816, 8.4], [10.461, 9.262, 9.913], [6.464, 9.442, 19.014], [8.433, 5.183, 18.51], [0.976, 9.565, 24.677], [4.913, 2.33, 17.272], [3.259, 4.037, 18.971], [3.152, 0.952, 19.092], [4.992, 9.974, 17.736], [6.218, 6.067, 24.68], [2.504, 6.226, 20.954], [4.067, 9.864, 15.53], [1.29, 7.815, 22.86], [9.034, 9.57, 24.627], [9.03, 6.074, 24.634], [2.093, 2.474, 17.303], [6.239, 1.061, 19.314], [5.071, 0.817, 24.248], [3.821, 4.324, 22.667], [7.663, 6.07, 23.158], [10.295, 1.436, 14.063], [6.403, 6.026, 18.977], [3.82, 0.817, 22.662], [6.546, 4.319, 22.864], [3.712, 8.423, 17.267], [6.545, 0.818, 22.864], [7.253, 1.097, 16.683], [3.776, 6.077, 24.625], [5.118, 5.971, 20.553], [10.041, 0.959, 16.661], [5.074, 4.319, 24.252], [4.335, 0.772, 20.686], [6.544, 7.819, 22.866], [4.335, 4.054, 20.679], [1.294, 0.817, 22.86], [9.073, 0.819, 22.674], [9.032, 2.568, 24.629], [6.219, 9.569, 24.68], [1.291, 4.321, 22.854], [2.408, 9.566, 23.144], [3.777, 9.57, 24.617], [8.978, 0.914, 20.275], [3.976, 7.798, 20.556], [-0.172, 0.817, 24.255], [9.072, 4.321, 22.675], [5.07, 7.818, 24.252], [6.177, 3.806, 19.217], [-0.171, 4.318, 24.255], [8.108, 9.61, 20.93], [-0.174, 7.816, 24.258], [-0.204, 6.081, 20.686], [0.975, 6.064, 24.678], [0.208, 8.287, 19.654], [0.975, 2.571, 24.671], [0.381, 0.851, 19.783], [0.15, 3.582, 19.83], [3.962, 4.094, 17.065], [2.411, 6.069, 23.146], [7.661, 9.569, 23.156], [3.778, 2.57, 24.616], [9.012, 4.343, 20.449], [6.219, 2.568, 24.676], [10.002, 3.805, 16.401], [2.768, 9.548, 21.021], [7.663, 2.568, 23.154], [8.979, 7.726, 20.528], [2.41, 2.57, 23.142], [7.317, 3.597, 16.75], [5.257, 2.448, 21.174], [9.073, 7.816, 22.674], [7.781, 6.024, 20.964], [1.685, 2.513, 19.298], [3.467, 0.873, 16.944], [3.82, 7.817, 22.664], [6.73, 2.414, 18.262], [1.194, 6.689, 19.708], [0.739, 2.31, 15.835], [5.339, 9.454, 20.682], [1.598, 9.764, 19.336], [8.624, 4.604, 16.809], [8.203, 2.591, 21.109], [2.7, 2.612, 21.056], [8.222, 7.617, 13.632], [8.32, 5.844, 15.555], [8.459, 10.16, 18.5], [4.49, 0.831, 13.436], [3.466, 3.27, 13.151], [4.911, 4.129, 13.554], [9.952, 0.514, 12.786], [7.9, 5.049, 13.015], [2.553, 1.604, 15.074], [8.613, 0.164, 16.808], [8.373, 2.321, 18.722], [2.669, 7.836, 19.003], [5.248, 5.512, 17.418], [2.263, 9.777, 17.388], [10.199, 5.71, 13.709], [5.174, 7.752, 18.743], [7.635, 7.714, 18.999]]}, "run_times": ["melt and quench of 2 cells with the learned potential PET-MAD, 64 runs (169 atoms): 4,422 to 5,879 s each on 4 vCPUs (AMD EPYC).", "r²SCAN relaxation, 128 runs (169 atoms): 109 to 1,428 s each on 16 vCPUs (AMD EPYC, Intel Xeon).", "HSE06 single point, 4 runs (169 atoms): 686 to 1,022 s each on 16 vCPUs (AMD EPYC)."]}